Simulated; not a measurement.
{"formula": "KWF6", "space_group": "P-1", "property": "relaxed structure and formation energy", "method": {"name": "r²SCAN+U (U = 3 eV on W)", "program": "dft", "known_error": "On oxides and halides with a U in our tests, it missed measured formation enthalpies by 0.03 eV per atom and volumes by 1% on average. Its competing phases and elements may have used any of our builds. Put on one zero, their energies agreed within 0.13 meV per atom in nine of ten, but about one magnetic run in fifty ended in another state."}, "notes": ["DFT took every step of the relaxation. No distortion of lower symmetry was looked for, except any that an order of spins or orbitals brings, so the crystal may be unstable against one.", "The values with spin–orbit coupling rest on a further run, with no atom moved and the spins started along c. All the others leave it out.", "The hull is built from a list of measured and predicted phases of these elements, in the same method. Most of those were relaxed by a learned potential and then loosely by DFT, which in a few left the potential's cell as it was.", "The energies of the metals with a U, and of O₂, F₂ and Cl₂, each have a shift that is fitted to measured formation enthalpies.", "In our tests on fluorides of Cr and Co, the method favoured the metal's higher valence by about 0.2 eV per metal atom, which bears on the energy above the hull.", "A label such as F1 counts that element's sites, in the structure's order.", "The formation energy is relative to bcc K, W's fitted energy and F₂'s fitted energy.", "The formation energy isn't corrected for spin–orbit coupling.", "The gap in r²SCAN+U may be too narrow, but a U on Mo or W can also open a gap in a crystal that is really a metal.", "The magnetic orders were compared without spin–orbit coupling, which is strong on W, and can change which is lowest.", "r²SCAN+U can choose the wrong magnetic order, or give one to a crystal that really has none.", "A U can give moments to a compound with one d electron that really has none, as it does the metal SrVO₃, and VO₂, whose ions really pair.", "With a U, an order of the d orbitals can distort a crystal far more than it really does."], "caution": "Some of these results are doubtful; see the notes after them.", "values": {"formation_energy_eV_per_atom": -2.947, "energy_above_hull_meV_per_atom": 0, "band_gap_eV": 2.01, "gap_is_direct": false, "least_direct_gap_eV": 2.05, "density_g_per_cm3": 4.7, "volume_Å3_per_atom": 14.88, "magnetic_order": "ferromagnetic", "kind_of_order_is_decided_in_this_method": false, "net_moment_μB_per_formula_unit": 1.0, "band_gap_with_spin_orbit_eV": 1.96, "dimensions_of_bonding": 3, "is_polar": false, "nearest_neighbours_Å": {"W–F": 1.89, "K–F": 2.82}, "neighbours": {"K": "12 F at 2.82 to 3.10 Å [KF₁₂ cuboctahedron]", "W": "6 F (2 at 1.89, 2 at 1.90 and 2 at 1.91 Å) [WF₆ octahedron, angles 85 to 95°]", "F1": "1 W at 1.90 Å and 2 K at 2.84 and 3.08 Å", "F2": "1 W at 1.89 Å and 2 K at 2.82 and 3.10 Å", "F3": "1 W at 1.91 Å and 2 K at 2.86 and 2.87 Å"}, "shortest_distances_of_other_pairs_Å": {"K–W": 3.75}, "lowest_mixture_of_other_formulas": [{"formula": "K2WF7", "space_group": "P2_1/c", "share_of_atoms": 0.625, "formation_energy_eV_per_atom": -3.019, "structure_is_by_analogy": true}, {"formula": "WF6", "space_group": "Pnma", "share_of_atoms": 0.292, "formation_energy_eV_per_atom": -2.807, "structure_is_from": "the Materials Project"}, {"formula": "WF3", "space_group": "R-3c", "share_of_atoms": 0.083, "formation_energy_eV_per_atom": -2.493, "structure_is_from": "our own calculations"}], "energy_above_that_mixture_meV_per_atom": -33}, "measured": ["Measured on KWF6 (phase not stated): formation enthalpy -2224 kJ/mol (single crystal).", "Measured on KWF6 (phase not stated): formation enthalpy -2224 kJ/mol, or -2.881 eV/atom (single crystal)."], "structure": {"cell": {"a": 4.81, "b": 5.018, "c": 5.05, "alpha": 96.47, "beta": 96.42, "gamma": 97.7}, "sites": [["K", "1a", 0, 0, 0], ["W", "1h", 0.5, 0.5, 0.5], ["F", "2i", 0.1818, 0.5832, 0.2843], ["F", "2i", 0.2905, 0.1803, 0.5839], ["F", "2i", 0.4384, 0.7204, 0.8169]], "relaxed_in": "r²SCAN+U (U = 3 eV on W)", "before_relaxation": {"source": "a guess, made by putting other elements into another crystal's structure, and relaxing or resizing it with learned potentials", "space_group": "R-3", "cell": {"a": 7.515, "c": 7.466}, "sites": [["K", "3a", 0, 0, 0], ["W", "3b", 0, 0, 0.5], ["F", "18f", 0.0957, 0.2333, 0.6508]]}}, "notes_on_the_results": {"notes": ["Another state ties with parallel spins, which are shown by convention.", "The lowest orders that were compared lie within 1 meV per magnetic atom of each other, so in this method the crystal would order only below about 10 K, if at all, unless other pairs of spins couple more strongly.", "The crystal's relaxation began in space group R-3 with 8 atoms in the primitive cell, and didn't keep that symmetry.", "No other structure of this formula was found to lie lower.", "The magnetic order is undecided, since the lowest states are too close to rank with confidence.", "The gap depends on the order: in r²SCAN+U and on the same k-points, another state, with opposed spins and no net moment, has a gap that is 0.10 eV wider.", "Occupations of the d shells' natural orbitals, out of 1 for each spin, with U = 3 eV on W: W, majority 0.97, 0.32 × 2, 0.25, 0.24 and minority 0.31 × 2, 0.23 × 2, 0.19.", "The electrons with a U may settle in several states, and this is the lowest that a search found in this cell. The orbitals with a U have less symmetry than the starting structure, and the atoms were free to follow.", "The band gap is indirect, from the zone-boundary point k = (0, 0.5, 0) to the zone-boundary point k = (0.5, −0.5, 0). Both edges of the gap belong to the majority spin. The least direct gap within one spin lies at the zone-boundary point k = (0.5, −0.5, 0). Here k is in the reciprocal axes of the conventional cell."]}, "run_times": {"relaxation_and_ground_state": ["The learned potential PET-MAD, first guess at the structure, which DFT may not use (8 atoms): 12 s on 4 vCPUs (Intel Xeon).", "r²SCAN+U single point, 26 runs (8 atoms): from 8 s (90 k-points, light settings) to 38 s (90 k-points, spin-polarised) on 4 vCPUs (Intel Xeon), summing to 6.8 min.", "r²SCAN+U single point, 16 runs (16 atoms, spin-polarised): from 6 s (48 k-points, light settings) to 21 s (180 k-points) on 16 vCPUs, summing to 3.1 min.", "r²SCAN+U search for the lowest filling of the orbitals, 6 runs (8 atoms, 3×3×3 k-mesh, spin-polarised, light settings): 13 s to 3.0 min each on 4 vCPUs, summing to 11 min.", "r²SCAN+U relaxation, 2 runs (8 atoms, spin-polarised): 43 s (54 k-points, 8 steps) and 63 s (81 k-points, 10 steps) on 4 vCPUs (Intel Xeon).", "r²SCAN+U relaxation, 8 runs (8 atoms, spin-polarised): from 12 s (90 k-points, 7 steps) to 49 s (90 k-points, 12 steps) on 16 vCPUs, summing to 3.1 min.", "r²SCAN+U single point with band energies, 2 runs (8 atoms, 360 k-points, spin-polarised): 13 s (bands at 59 k-points) and 15 s (bands at 275 k-points) on 16 vCPUs (Intel Xeon).", "r²SCAN+U single point with band energies (8 atoms, 54 k-points, bands at 18 k-points, spin-polarised): 14 s on 4 vCPUs (Intel Xeon).", "r²SCAN+U+SOC single point with band energies (8 atoms, 54 k-points, bands at 18 k-points): 6 s on 16 vCPUs (AMD EPYC).", "Together these used 3.1 vCPU-hours."]}}